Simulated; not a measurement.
{"formula": "LiCuO", "space_group": "I4/mmm", "property": "spin–orbit splittings at the band edges", "method": {"name": "r²SCAN with spin–orbit coupling", "program": "dft", "known_error": "In our tests on 11 semiconductors with no atom heavier than tellurium, r²SCAN's split-off energies were typically 5% under the measured ones (in Carrier and Wei, arXiv:cond-mat/0403409), while its gaps are usually too narrow, and its spin splittings have had only one test against measurement (Sakano et al., arXiv:1205.3005)."}, "notes": ["The bands, and so the gap, were made self-consistent with spin–orbit coupling, with no atom moved.", "The crystal has an inversion, which with time reversal keeps every level twofold, so no band's spins are split.", "Coordinates of k are in the reciprocal axes of the conventional cell.", "The remaining notes are on the crystal's structure and ground state.", "r²SCAN puts Cu's and Ag's filled d levels too high, so such a compound's gap is typically 0.8 to 1.5 eV too narrow, and can close."], "structure": {"cell": {"a": 8.394, "c": 3.824}, "sites": [["Li", "8i", 0.3518, 0, 0], ["Cu", "8h", 0.3412, 0.3412, 0], ["O", "8j", 0.1904, 0.5, 0]], "relaxed_in": "r²SCAN", "starting_structure": "a measured one from the Crystallography Open Database"}, "values": {"r²SCAN_gap_without_the_coupling_eV": 1.49, "r²SCAN_gap_with_the_coupling_eV": 1.48, "valence_top_at": "zone-boundary point k = (1, 0, 0)", "conduction_bottom_at": "near k = (0.01, 0, 0.57)", "valence_spin_splitting_meV": 0, "valence_spin_splitting_coefficient_α_eV_Å": 0, "conduction_spin_splitting_meV": 0, "conduction_spin_splitting_coefficient_α_eV_Å": 0}, "ground_state": {"method": "r²SCAN", "program": "dft", "energy_above_hull_meV_per_atom": 0, "magnetic_order": "none"}, "notes_on_the_results": {"notes": ["Without the coupling, neither edge is a threefold level that lies clear of the other bands, so no split-off energy is given."]}, "run_times": {"this_property": ["r²SCAN+SOC single point with band energies (12 atoms, 81 k-points, with a search for the band edges over many further k-points): 7 s on 16 vCPUs (AMD EPYC)."]}}